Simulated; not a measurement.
{"material": "amorphous SiO₂/largely crystalline HfO₂ with an oxide layer of 50% Tb and 50% W", "family": "dipole layers between amorphous silica and largely crystalline hafnia", "design": {"dopant": "W", "codopant": "Tb", "share": 50}, "added_cations_1e14_per_cm2": {"Tb": 3.63, "W": 3.63}, "method": "Learned potentials made this structure. NEP89 quenched the two films, and PET-MAD relaxed them, and then, with every mass set to 25 u, melted the middle of the stack at 5000 K, held it at 3200 K for 4.5 ps, cooled it to 1400 K in 9 ps and then to 100 K, and relaxed it. r²SCAN in our DFT code at 500 eV (PAW, Γ point, dipole correction) then relaxed it for up to 12 steps, towards 0.12 eV/Å. Atoms tagged 0 stayed where the potentials put them, and those tagged 2 moved as one body. The undoped stacks' and crystalline oxides' values were calculated beforehand in our DFT code, with the same PAW files. A threshold shift is the vacuum step of a blank, which is the same stack with a layer of HfO₂, less this stack's. The learned potential is poor for open 4f shells, so it melted Y in place of Tb, and only the DFT relaxation tells the two apart. There Tb is trivalent, with its 4f electrons held in the core, so their levels are left out of the gap.", "check_against_measurements": "This method missed its check: for six elements, differences between mean shifts were 0.32 V off, where 0.25 was allowed and predicting no change gives 0.44. That supports a large change's direction, and not its size. The other quantities are unchecked. No measured shift was compared for Tb. No measured shift was compared for W.", "limits": "There is no silicon channel, gate metal or fixed charge, and the layer was put at the interface by hand. The potentials have no explicit long-range electrostatics. PET-MAD's energies favour large dipoles more than r²SCAN's do, so it probably exaggerates differences between layers. The slab's free faces can set its gap. The melt's height is fixed by an assumed volume for each oxide, which the added thickness mostly repeats.", "note": "This is one small glass. Its step scatters from glass to glass by 0.6 to 1.2 V, depending on the layer, so only the mean of many is a prediction. A state's shares are as our DFT code divides it among the atoms, and another division would give other shares.", "caution": "Some of these results are doubtful; see the notes after them.", "zero_of_the_shifts": "The blank only adds HfO₂ to HfO₂, which should shift nothing, yet its vacuum step lies 0.26 ± 0.05 V from that of the stack with no layer, for an unknown cause. So the zero of these shifts is unsure by about that much, and those from the blank were mostly more negative than the measured ones. This layer's mean shift is negative from the blank and positive from the stack with no layer, so the calculation doesn't show which way it moves a threshold.", "threshold_shift_of_all_cells_V": {"mean": -0.208, "standard_error": 0.063, "cells": 125, "mean_from_the_stack_with_no_layer": 0.048}, "r2SCAN": {"vacuum_step_hafnia_less_silica_eV": -1.913, "slab_gap_eV": 3.051, "highest_filled_state_shares": {"O": 0.95, "Si": 0.02, "Hf": 0.0, "W": 0.0, "Tb": 0.02}, "lowest_empty_state_shares": {"O": 0.41, "Si": 0.0, "Hf": 0.08, "W": 0.5, "Tb": 0.01}, "threshold_shift_V": 1.165, "largest_force_left_eV_per_angstrom": 0.069, "dopants": {"Tb": {"effective_coordination_number": 5.54, "oxygen_bond_angstrom": 2.267, "share_of_its_oxygens_on_Si": 0.42, "share_of_its_oxygens_on_Hf": 0.33}, "W": {"effective_coordination_number": 4.0, "oxygen_bond_angstrom": 1.791, "share_of_its_oxygens_on_Si": 0.0, "share_of_its_oxygens_on_Hf": 0.53}}, "Si_O_Si_bridges": 45, "oxygens_on_one_Si": 6, "O_O_bonds": 0}, "structure_from_the_learned_potentials": {"cell_angstrom": [10.5, 10.5, 30.0], "elements": "O Si Si O Si Si O O O O O O O O Si Si O Si O O Si O Si O O O O O O O O O Si Si Si Si O Si O O O O O O O O O Si Si Si O O Si O Si Si Si O O Si O Si O O O O O O O O Si O O O O Hf O Hf Hf O O Hf O O Hf O O O O O O O O O Hf O O O O Hf Hf O Hf Hf Hf O O Hf O Hf O O Hf Hf Hf O Hf O Hf Hf O Hf O O O O O O O O O O O O Hf O O Hf O O Hf Hf O O O W O O O O W O O O O O Tb O O Tb O W O Tb O Tb O W O O", "tags": "00111101010010011110101010000111100000111001111110000100010111100000100121211221211121122222111212121221122221222221121211111112212111122221121211111111111111111111111111", "positions_angstrom": [[3.792, 8.636, 7.711], [7.759, 6.128, 5.978], [9.754, 1.159, 9.488], [5.024, 9.848, 12.169], [10.457, 8.759, 8.97], [1.182, 8.714, 11.809], [2.529, 9.743, 5.782], [4.176, 5.26, 9.938], [0.84, 8.974, 7.585], [9.608, 7.373, 9.017], [9.82, 1.981, 8.114], [0.315, 0.647, 6.094], [0.982, 8.703, 10.204], [5.934, 2.507, 5.688], [5.158, 8.145, 8.452], [5.801, 0.806, 11.923], [5.798, 4.648, 12.032], [3.18, 1.195, 9.098], [4.668, 1.999, 12.04], [5.305, 6.587, 8.07], [0.686, 1.15, 12.086], [7.894, 6.068, 7.589], [4.373, 5.244, 11.598], [7.062, 10.428, 5.642], [6.567, 3.14, 9.786], [6.581, 5.103, 5.53], [7.075, 1.338, 7.84], [5.059, 8.904, 5.405], [7.426, 7.683, 5.569], [4.922, 8.381, 10.028], [2.847, 8.762, 11.933], [6.206, 0.644, 10.345], [8.039, 3.504, 10.468], [0.003, 4.905, 6.117], [1.467, 10.311, 6.867], [2.9, 5.617, 5.911], [6.392, 8.9, 7.71], [5.436, 4.038, 5.995], [3.209, 4.156, 12.067], [0.869, 4.286, 16.587], [8.685, 2.02, 10.32], [0.161, 3.307, 5.964], [8.515, 2.015, 5.791], [4.077, 6.588, 12.409], [0.608, 10.088, 12.467], [0.549, 1.237, 10.458], [2.947, 2.506, 10.014], [9.582, 3.489, 13.271], [6.108, 1.692, 9.093], [7.073, 1.446, 6.221], [10.377, 5.223, 7.716], [4.625, 1.343, 8.419], [3.629, 8.592, 6.075], [8.716, 4.801, 9.736], [6.535, 8.962, 6.071], [9.963, 1.967, 6.494], [4.356, 5.309, 8.335], [2.139, 1.751, 12.444], [9.2, 5.596, 5.396], [3.21, 2.625, 11.626], [3.275, 10.464, 10.131], [4.014, 9.334, 10.958], [9.491, 10.078, 9.161], [1.372, 5.433, 5.443], [4.016, 4.548, 5.324], [2.956, 5.472, 7.537], [5.168, 4.098, 7.611], [2.117, 0.875, 7.94], [10.09, 1.991, 12.902], [3.246, 7.139, 5.503], [9.157, 5.873, 8.569], [6.876, 1.244, 12.979], [4.222, 7.333, 24.676], [4.18, 6.171, 20.487], [0.724, 10.147, 24.631], [3.965, 2.4, 19.37], [2.071, 1.246, 19.528], [0.724, 3.527, 23.141], [4.224, 8.779, 23.154], [2.678, 6.107, 18.385], [5.976, 4.942, 22.659], [8.32, 0.98, 18.126], [0.665, 6.167, 20.539], [6.434, 7.498, 13.801], [4.223, 3.526, 23.143], [8.917, 9.517, 18.622], [2.31, 8.364, 14.773], [5.975, 10.192, 22.669], [0.723, 4.892, 24.616], [7.721, 10.146, 24.63], [7.726, 4.894, 24.616], [2.474, 4.941, 22.66], [7.819, 6.225, 20.143], [3.941, 8.0, 16.922], [0.535, 2.55, 19.209], [7.721, 2.089, 24.672], [7.579, 2.876, 17.329], [7.721, 7.333, 24.675], [7.06, 7.885, 16.352], [5.972, 6.189, 24.246], [4.256, 7.596, 18.972], [4.221, 2.087, 24.674], [0.724, 8.78, 23.156], [9.283, 3.818, 16.726], [6.166, 4.379, 17.209], [2.474, 2.412, 22.859], [9.474, 7.666, 22.864], [7.723, 8.78, 23.155], [9.472, 10.192, 22.674], [6.032, 4.96, 20.45], [5.972, 7.666, 22.863], [2.472, 10.193, 22.672], [9.472, 6.187, 24.246], [9.472, 0.945, 24.255], [2.473, 6.188, 24.246], [7.073, 0.227, 16.66], [9.436, 5.089, 20.571], [0.723, 2.089, 24.671], [5.975, 10.071, 20.534], [5.972, 0.941, 24.253], [8.997, 6.571, 14.63], [9.474, 9.912, 20.542], [0.61, 7.46, 12.548], [4.488, 1.14, 17.677], [9.783, 4.201, 18.796], [5.93, 8.732, 19.0], [7.732, 9.045, 21.068], [9.472, 2.414, 22.861], [4.227, 10.145, 24.628], [4.112, 3.657, 21.001], [4.224, 4.892, 24.616], [4.223, 8.843, 20.968], [8.02, 5.444, 16.981], [0.758, 9.206, 20.995], [2.586, 10.032, 20.465], [9.474, 4.941, 22.659], [5.971, 2.413, 22.86], [7.722, 3.528, 23.142], [2.474, 7.667, 22.864], [9.658, 1.263, 19.935], [2.354, 5.165, 20.515], [2.473, 0.943, 24.254], [7.016, 0.93, 19.582], [0.723, 7.333, 24.675], [8.711, 3.457, 14.689], [7.295, 6.67, 15.093], [8.335, 3.769, 12.113], [1.755, 10.275, 16.735], [2.753, 5.8, 15.484], [0.785, 7.492, 16.736], [2.18, 8.611, 16.6], [0.688, 3.608, 20.998], [2.616, 8.825, 18.883], [10.008, 2.001, 17.458], [6.215, 5.12, 15.187], [0.215, 4.575, 13.405], [7.691, 7.557, 18.411], [4.039, 3.969, 16.964], [5.596, 2.432, 15.452], [6.495, 3.349, 13.531], [5.801, 6.022, 18.418], [2.524, 4.944, 16.998], [2.323, 3.706, 18.929], [0.745, 6.448, 14.343], [7.702, 3.867, 21.055], [4.265, 8.179, 13.776], [4.709, 10.175, 15.098], [5.442, 0.822, 16.198], [4.342, 0.835, 20.527], [5.667, 3.527, 19.029]]}, "structure_after_r2SCAN": {"cell_angstrom": [10.5, 10.5, 30.0], "elements": "O Si Si O Si Si O O O O O O O O Si Si O Si O O Si O Si O O O O O O O O O Si Si Si Si O Si O O O O O O O O O Si Si Si O O Si O Si Si Si O O Si O Si O O O O O O O O Si O O O O Hf O Hf Hf O O Hf O O Hf O O O O O O O O O Hf O O O O Hf Hf O Hf Hf Hf O O Hf O Hf O O Hf Hf Hf O Hf O Hf Hf O Hf O O O O O O O O O O O O Hf O O Hf O O Hf Hf O O O W O O O O W O O O O O Tb O O Tb O W O Tb O Tb O W O O", "tags": "00111101010010011110101010000111100000111001111110000100010111100000100121211221211121122222111212121221122221222221121211111112212111122221121211111111111111111111111111", "positions_angstrom": [[3.792, 8.636, 7.711], [7.759, 6.128, 5.978], [9.727, 1.132, 9.466], [4.973, 9.727, 12.144], [10.434, 8.756, 8.941], [1.104, 8.639, 11.756], [2.529, 9.743, 5.782], [4.113, 5.19, 9.914], [0.84, 8.974, 7.585], [9.596, 7.369, 9.019], [9.82, 1.981, 8.114], [0.315, 0.647, 6.094], [0.976, 8.721, 10.153], [5.934, 2.507, 5.688], [5.158, 8.145, 8.452], [5.771, 0.649, 11.891], [5.755, 4.648, 11.966], [3.185, 1.146, 9.096], [4.652, 1.883, 12.033], [5.305, 6.587, 8.07], [0.636, 1.054, 12.071], [7.894, 6.068, 7.589], [4.299, 5.162, 11.554], [7.062, 10.428, 5.642], [6.516, 3.105, 9.776], [6.581, 5.103, 5.53], [7.075, 1.338, 7.84], [5.059, 8.904, 5.405], [7.426, 7.683, 5.569], [4.886, 8.305, 10.028], [2.764, 8.7, 11.921], [6.195, 0.574, 10.318], [7.997, 3.474, 10.407], [0.003, 4.905, 6.117], [1.467, 10.311, 6.867], [2.9, 5.617, 5.911], [6.392, 8.9, 7.71], [5.436, 4.038, 5.995], [3.204, 4.032, 12.087], [0.53, 3.796, 16.409], [8.638, 1.986, 10.271], [0.161, 3.307, 5.964], [8.515, 2.015, 5.791], [3.898, 6.491, 12.326], [0.541, 9.995, 12.454], [0.512, 1.183, 10.45], [2.916, 2.43, 10.034], [9.43, 3.335, 13.192], [6.1, 1.651, 9.089], [7.073, 1.446, 6.221], [10.377, 5.223, 7.716], [4.625, 1.343, 8.419], [3.629, 8.592, 6.075], [8.69, 4.781, 9.714], [6.535, 8.962, 6.071], [9.963, 1.967, 6.494], [4.356, 5.309, 8.335], [2.093, 1.645, 12.456], [9.2, 5.596, 5.396], [3.176, 2.509, 11.638], [3.277, 10.399, 10.111], [3.952, 9.237, 10.95], [9.451, 10.06, 9.123], [1.372, 5.433, 5.443], [4.016, 4.548, 5.324], [2.956, 5.472, 7.537], [5.168, 4.098, 7.611], [2.117, 0.875, 7.94], [9.994, 1.855, 12.859], [3.246, 7.139, 5.503], [9.157, 5.873, 8.569], [6.824, 1.062, 12.974], [3.802, 6.708, 24.458], [3.777, 5.61, 20.29], [0.305, 9.522, 24.413], [3.585, 1.885, 19.178], [1.708, 0.723, 19.335], [0.304, 2.902, 22.923], [3.805, 8.154, 22.936], [2.255, 5.655, 18.185], [5.556, 4.317, 22.441], [7.976, 0.523, 17.933], [0.262, 5.606, 20.383], [6.223, 7.304, 13.719], [3.804, 2.901, 22.925], [8.568, 9.056, 18.409], [2.03, 8.108, 14.679], [5.556, 9.567, 22.451], [0.304, 4.268, 24.398], [7.302, 9.521, 24.412], [7.306, 4.268, 24.398], [2.054, 4.316, 22.442], [7.412, 5.643, 20.008], [3.636, 7.603, 16.733], [0.2, 2.026, 18.967], [7.302, 1.464, 24.454], [7.242, 2.452, 17.202], [7.302, 6.708, 24.456], [6.784, 7.551, 16.285], [5.553, 5.564, 24.028], [3.885, 7.068, 18.76], [3.802, 1.462, 24.456], [0.304, 8.155, 22.938], [8.952, 3.409, 16.594], [5.824, 3.949, 16.994], [2.055, 1.787, 22.64], [9.054, 7.041, 22.646], [7.304, 8.155, 22.936], [9.053, 9.568, 22.456], [5.652, 4.427, 20.253], [5.553, 7.041, 22.645], [2.053, 9.568, 22.453], [9.053, 5.562, 24.028], [9.052, 0.32, 24.037], [2.054, 5.563, 24.028], [6.766, -0.142, 16.403], [9.04, 4.515, 20.386], [0.304, 1.464, 24.452], [5.586, 9.542, 20.324], [5.553, 0.316, 24.034], [8.709, 6.279, 14.513], [9.067, 9.438, 20.332], [0.466, 7.354, 12.377], [4.215, 0.781, 17.463], [9.46, 3.712, 18.61], [5.523, 8.249, 18.797], [7.346, 8.455, 20.821], [9.053, 1.789, 22.642], [3.808, 9.52, 24.41], [3.699, 3.077, 20.814], [3.805, 4.267, 24.398], [3.805, 8.278, 20.753], [7.683, 5.031, 16.853], [0.336, 8.686, 20.758], [2.186, 9.501, 20.264], [9.055, 4.316, 22.44], [5.552, 1.788, 22.641], [7.303, 2.903, 22.923], [2.054, 7.042, 22.646], [9.302, 0.786, 19.728], [1.959, 4.615, 20.318], [2.054, 0.318, 24.035], [6.694, 0.382, 19.43], [0.304, 6.708, 24.457], [8.491, 3.242, 14.56], [7.013, 6.388, 14.982], [8.22, 3.672, 12.053], [1.476, 9.968, 16.636], [2.34, 5.481, 15.328], [0.396, 7.243, 16.55], [1.85, 8.291, 16.517], [0.298, 3.032, 20.787], [2.233, 8.338, 18.657], [9.651, 1.525, 17.246], [5.893, 4.868, 15.049], [0.056, 4.419, 13.323], [7.336, 7.095, 18.335], [3.697, 3.609, 16.709], [5.383, 2.248, 15.326], [6.322, 3.194, 13.396], [5.414, 5.574, 18.241], [2.158, 4.519, 16.772], [1.98, 3.205, 18.709], [0.439, 6.345, 14.21], [7.292, 3.27, 20.84], [4.045, 7.99, 13.782], [4.354, 10.059, 14.853], [5.186, 0.592, 15.98], [3.958, 0.279, 20.294], [5.251, 3.069, 18.806]]}, "notes_on_the_results": {"known_limit": "Where our DFT code holds a lanthanide's 4f shell in the core, it uses pslibrary's PAW files with an added f projector. That projector was set by agreement with VASP, so a repeat in VASP isn't wholly independent. "}, "run_times": ["melt and quench of 2 cells with the learned potential PET-MAD, 64 runs (170 atoms): 2,822 to 5,839 s each on 4 vCPUs (AMD EPYC, Intel Xeon).", "r²SCAN relaxation in our DFT code, 128 runs (170 atoms): 163 to 1,241 s each on 16 vCPUs (AMD EPYC, Intel Xeon).", "HSE06 single point in our DFT code, 3 runs (170 atoms): 606 to 1,069 s each on 16 vCPUs (AMD EPYC, Intel Xeon)."]}